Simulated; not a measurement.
{"formula": "C14H12BrNO", "space_group": "P2_1", "property": "effective masses", "method": {"name": "r²SCAN+rVV10 without spin–orbit coupling or phonons, as the bare bands' conductivity masses, averaged over each edge's carriers at 300 K", "program": "The DFT code and BoltzTraP2 26.3.1"}, "notes": ["A carrier's mass is the harmonic mean over directions.", "The distance to the next band is the least at one k-point, among the states within 0.1 eV of the edge.", "A density-of-states mass gives the effective density of states at 300 K, and can lie under the conductivity mass where a band isn't parabolic.", "Coordinates of k are in the reciprocal axes of the conventional cell.", "The remaining notes are on the crystal's structure and ground state.", "In a crystal of molecules, the gap in r²SCAN+rVV10 was typically 35 to 45% narrower than by G₀W₀ in our tests."], "values": {"electron_mass_mₑ": 5.9, "electron_masses_by_direction_mₑ": {"at 4° from a": 3.3, "along b": 8.4, "at 4° from the normal to the ab plane": 11}, "electron_density_of_states_mass_mₑ": 4.7, "effective_density_of_conduction_states_at_300_K_per_cm3": 2.6e+20, "conduction_bottom_at": "zone-boundary point k = (0.5, 0, 0)", "distance_to_the_next_conduction_band_eV": 0.0, "hole_mass_mₑ": 5.1, "hole_masses_by_direction_mₑ": {"at 2° from a": 3.9, "at 2° from the normal to the ab plane": 5.7, "along b": 6.3}, "hole_density_of_states_mass_mₑ": 4.4, "effective_density_of_valence_states_at_300_K_per_cm3": 2.3e+20, "valence_top_at": "zone-boundary point k = (0, 0, 0.5)", "distance_to_the_next_valence_band_eV": 0.0}, "structure": {"cell": {"a": 6.554, "b": 7.588, "c": 11.722, "beta": 104.4}, "sites": [["C", "2a", -0.0094, 0, 0.0701], ["C", "2a", 0.0045, 0.3017, 0.4566], ["C", "2a", 0.0335, 0.4224, 0.2704], ["C", "2a", 0.0852, 0.834, 0.6622], ["C", "2a", 0.2101, 0.358, 0.507], ["C", "2a", 0.2377, 0.4804, 0.3182], ["C", "2a", 0.305, 0.7754, 0.7197], ["C", "2a", 0.2959, 0.9535, 0.2808], ["C", "2a", 0.3245, 0.4479, 0.4371], ["C", "2a", 0.3192, 0.8827, 0.1749], ["C", "2a", 0.3269, 0.276, 0.7296], ["C", "2a", 0.3475, 0.3474, 0.6235], ["C", "2a", 0.4621, 0.9328, 0.3803], ["C", "2a", 0.4926, 0.2932, 0.8282], ["H", "2a", 0.0402, 0.9468, 0.822], ["H", "2a", 0.0384, 0.1361, 0.0931], ["H", "2a", 0.0855, 0.7336, 0.4904], ["H", "2a", 0.1008, 0.4496, 0.8706], ["H", "2a", 0.106, 0.4946, 0.0198], ["H", "2a", 0.1548, 0.024, 0.2859], ["H", "2a", 0.1849, 0.2069, 0.7351], ["H", "2a", 0.3051, 0.651, 0.7671], ["H", "2a", 0.3258, 0.5491, 0.265], ["H", "2a", 0.3863, 0.8718, 0.7844], ["H", "2a", 0.3964, 0.7545, 0.655], ["H", "2a", 0.3694, 0.0633, 0.5194], ["O", "2a", 0.1694, 0.8915, 0.0727], ["N", "2a", 0.479, 0.9912, 0.4931], ["Br", "2a", 0.469, 0.186, 0.9705]], "relaxed_in": "r²SCAN+rVV10", "starting_structure": "a measured one from the Crystallography Open Database"}, "ground_state": {"method": "r²SCAN+rVV10", "program": "dft", "energy_above_hull_meV_per_atom": 219, "magnetic_order": "none"}, "notes_on_the_results": {"notes": ["The remaining notes are on the crystal's structure and ground state.", "Its volume ends 5% smaller than in the measured structure from which it began. The calculation leaves out thermal and zero-point expansion."], "on_the_method": {"known_error": "We have no test on crystals of molecules or on bands as narrow as its electrons' and holes', whose masses depend strongly on the functional, and whose real carriers often hop as small polarons."}}, "run_times": {"this_property": ["r²SCAN+rVV10 single point with band energies, 5 runs (58 atoms, 24 k-points): from 12 s (bands at 33 k-points) to 3.3 min (bands at 320 k-points) on 16 vCPUs, summing to 6.7 min.", "BoltzTraP2, band interpolation and Boltzmann transport (58 atoms, 6 bands, 259 irreducible k-points): 4 s on 4 vCPUs (Intel Xeon).", "Together these used 1.8 vCPU-hours."]}}